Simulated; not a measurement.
{"formula": "ZnSnP2", "space_group": "I-42d", "property": "point defect", "of": {"defect": "Mn on Sn's site"}, "method": {"name": "r²SCAN supercell at one k-point, searched from several starting structures in PBEsol, corrected for its size, and set against HSE06's band edges", "program": "VASP 6.6.1, with our DFT code for the band edges and the permittivity, and pydefect 0.10.1 for the correction", "known_error": "Twenty-nine levels of Ti to Cu, nearly all in tetrahedral semiconductors, were 0.2 eV from measured ones on average, but both in gaps of over 3.5 eV were 0.8 too high; formation energies were 0.5 eV off for Schottky and Frenkel pairs, nearly all in halides, and a like calculation of neutral oxygen vacancies was 0.8 eV off."}, "notes": ["Charges from +3 to −3 were calculated, in a supercell of 48 atoms whose images lie 10.6 Å apart. There, at one mean-value k-point, away from Γ, VASP relaxed 33 defect structures with PBEsol, and then, with r²SCAN, the best at each charge that the defect held. A relaxation stops, often at its first step in the second functional, once it is predicted to gain under 4 meV more in the first or 8 meV in the second, and that gain is counted. One that runs out of steps may have up to 50 meV left. The size correction (after Kumagai and Oba) uses a static permittivity of 12.7 to 13.0 by axis.", "Where Mn has a partly filled d or f shell, its levels are less sure, since r²SCAN misplaces such a shell.", "The remaining notes are on the crystal's structure and ground state.", "The gap in r²SCAN is typically 20 to 30% too narrow, by our tests."], "caution": "Some of these results are doubtful; see the notes after them.", "values": {"host_band_gap_eV": 1.67, "stable_charges": [1, 0, -1, -2], "transition_levels": [{"charges": "+1/0", "above_valence_band_eV": 0.03, "below_conduction_band_eV": 1.64}, {"charges": "0/-1", "above_valence_band_eV": 0.45, "below_conduction_band_eV": 1.22}, {"charges": "-1/-2", "above_valence_band_eV": 0.91, "below_conduction_band_eV": 0.77}], "formation_energy_with_fermi_level_at_valence_band_top_eV": {"+1": 1.46, "0": 1.49, "-1": 1.94, "-2": 2.84}, "formation_energy_with_fermi_level_in_mid_gap_eV": 1.1, "growth_for_these_energies": {"favours_the_defect": "most", "chemical_potentials_from_elements_at_0_K_eV": {"Mn": -0.72, "Sn": -0.1}, "in_equilibrium_with": ["solid ZnP₂ from the Materials Project", "solid MnP from the Materials Project", "solid Zn₃P₂ from the Materials Project"]}, "unpaired_electrons": {"+1": 2, "0": 3, "-1": 4, "-2": 5}, "capture_of_a_carrier": {"charge_before": -2, "captures": "hole", "zero_phonon_line_eV": 0.91, "relaxation_energy_eV": 0.08, "mean_phonon_energy_meV": null, "huang_rhys_factor": null, "classical_barrier_to_nonradiative_capture_eV": null, "emission_peak_if_radiative_eV": 0.83, "emission_width_at_300_K_eV": 0.15}}, "structure": {"cell": {"a": 5.65, "c": 11.325}, "sites": [["Zn", "4a", 0, 0, 0], ["Sn", "4b", 0, 0, 0.5], ["P", "8d", 0.2283, 0.25, 0.125]], "relaxed_in": "r²SCAN", "starting_structure": "a calculated one from the Materials Project"}, "ground_state": {"method": "r²SCAN", "program": "our DFT code", "energy_above_hull_meV_per_atom": 0, "magnetic_order": "none"}, "notes_on_the_results": {"notes": ["Aligned by the mean electrostatic potential, HSE06's valence-band top lies 0.28 eV below r²SCAN's, and its conduction-band bottom 0.14 eV above r²SCAN's, whose gap is 1.25 eV with the supercell's settings. These values leave out spin–orbit coupling, which narrows the ground state's gap by 0.02 eV. Unless it is said below, a deep level stays put while those edges move, so its depth changes by that edge's shift.", "At a charge of +1, with two unpaired electrons and 78% of the atoms' spin on one Mn, it has 4 P at 2.32 Å, where Sn had 4 P at 2.52 Å. At a charge of 0, with three unpaired electrons and 84% of the atoms' spin on one Mn, it has 4 P at 2.37 Å, where Sn had 4 P at 2.52 Å. At a charge of −1, with four unpaired electrons and 90% of the atoms' spin on one Mn, it has 4 P at 2.39 Å, where Sn had 4 P at 2.52 Å. At a charge of −2, with five unpaired electrons and 94% of the atoms' spin on one Mn, it has 4 P at 2.42 Å, where Sn had 4 P at 2.52 Å.", "At a charge of −2 the defect can capture a hole from the valence-band top, which frees 0.91 eV. The atoms then move, by 1.4 amu^½ Å in mass-weighted distance, and give 0.08 eV to phonons, so the emission peaks at 0.83 eV. Of that relaxation, 0.02 eV is the correction for the cell's size, mostly for the ions' polarisation beyond it. The motion and its forces are only those within the cell. They relax too little within the cell for the phonons' energy to be told from noise, but by a classical estimate the band is 0.15 eV wide at half its height at 300 K. As it came, that energy is 29 meV, for a Huang–Rhys factor of 2.8, which is only for information. The two states' parabolas cross 2.1 eV up, which is the classical barrier to capture without light. Any error in HSE06's gap passes into these energies. This isn't the light of a transition within Mn's own d or f shells, which wasn't calculated. With so little relaxation the barrier can't be told from noise either. In our tests in GaN, this method's emission peaks were 0.15 to 0.9 eV too low.", "These numbers aren't settled, and are only for information. With the Fermi level at the valence-band top, the formation energy came out at 3.90 eV at a charge of +3.", "Elemental Mn is taken as antiferromagnetic, body-centred cubic δ-Mn. That came out below α-Mn, the real form at room temperature, in the collinear magnetic orders that we calculated. With the Fermi level less than 0.25 eV below the conduction-band bottom its energy is below zero, so it would form until it had pushed the Fermi level back.", "The level (+1/0) lies inside r²SCAN's own valence band, and would leave the gap if it moved with that edge to HSE06's. The level (+1/0) lies so near the valence-band top that the charge +1 may not be stable. Only the nearest neighbours are listed, so longer bonds may be left out."]}, "run_times": {"this_property": ["Our DFT code, r²SCAN single point (8 atoms, 75 k-points): 4 s on 4 vCPUs (AMD EPYC 9R45).", "Our DFT code, HSE06 single point with band energies (8 atoms, 75 k-points, bands at 2 k-points): 29 s on 16 vCPUs (AMD EPYC).", "Our DFT code, r²SCAN single point with band energies (8 atoms, 5×5×5 k-mesh, bands at 4 k-points): 10 s on 4 vCPUs (AMD EPYC).", "Our DFT code, r²SCAN DFPT Γ-point phonons, permittivity and Born charges with their ground state (8 atoms, 147 k-points, 8×8×8 k-mesh for the density and further k-points of its own for the field's response): 30 s on 16 vCPUs (AMD EPYC).", "pydefect, finite-size charge corrections, 36 runs: 2 to 3 s each on 4 vCPUs (AMD EPYC), summing to 91 s.", "Its runs, timed or not, include those on the perfect crystal, and any on an element, but not those behind its hull of competing phases."]}}